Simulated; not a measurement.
{"formula": "Cu3MoO3F3", "space_group": "R3", "property": "electric field gradients and quadrupole couplings", "method": {"name": "r²SCAN", "program": "dft", "known_error": "In our tests on 74 crystals, 83 quadrupole couplings of various elements lay typically 10% from the measured ones, and within 25% four times in five, though small ones can be far off."}, "notes": ["The gradients are for atoms at rest. Vzz is the tensor's principal value of largest size. A coupling is the size of eQVzz/h, for the isotope's tabulated quadrupole moment Q (Stone, IAEA, INDC(NDS)-0833, 2021). A site's number counts its element's sites in the structure's order.", "The remaining notes are on the crystal's structure and ground state.", "r²SCAN binds monovalent Cu in oxides too weakly against divalent Cu and the metal, by about 0.1 eV for each Cu atom in our test against measurement. So it makes Cu₂O unstable against CuO and Cu, though the real one is stable.", "r²SCAN puts Cu's and Ag's filled d levels too high, so such a compound's gap is typically 0.8 to 1.5 eV too narrow, and can close."], "caution": "The crystal's structure or ground state is in some doubt; see the notes after the results.", "structure": {"cell": {"a": 5.451, "c": 13.937}, "sites": [["Cu", "3a", 0, 0, 0], ["Cu", "3a", 0, 0, 0.1985], ["Cu", "3a", 0, 0, 0.5399], ["Mo", "3a", 0, 0, 0.7918], ["O", "9b", 0.0012, 0.2963, 0.8528], ["F", "9b", 0.0564, 0.6672, 0.358]], "relaxed_in": "r²SCAN", "starting_structure": "a calculated one from the Open Quantum Materials Database"}, "values": {"sites": {"Cu1": {"Vzz_1e21_V_per_m2": 9.03, "asymmetry": 0.0, "Vzz_axis": "along c", "isotope": "63Cu", "quadrupole_coupling_size_MHz": 48.1, "highest_NQR_line_MHz": 24.0}, "Cu2": {"Vzz_1e21_V_per_m2": 9.27, "asymmetry": 0.0, "Vzz_axis": "along c", "isotope": "63Cu", "quadrupole_coupling_size_MHz": 49.3, "highest_NQR_line_MHz": 24.7}, "Cu3": {"Vzz_1e21_V_per_m2": 4.81, "asymmetry": 0.0, "Vzz_axis": "along c", "isotope": "63Cu", "quadrupole_coupling_size_MHz": 25.6, "highest_NQR_line_MHz": 12.8}, "Mo": {"Vzz_1e21_V_per_m2": 5.07, "asymmetry": 0.0, "isotope": "95Mo", "quadrupole_coupling_size_MHz": 2.7, "highest_NQR_line_MHz": 0.81}, "O": {"Vzz_1e21_V_per_m2": -1.96, "asymmetry": 0.65, "isotope": "17O", "quadrupole_coupling_size_MHz": 1.21, "highest_NQR_line_MHz": 0.339}, "F": {"Vzz_1e21_V_per_m2": 7.59, "asymmetry": 0.47}}}, "ground_state": {"method": "r²SCAN", "program": "dft", "energy_above_hull_meV_per_atom": 93, "magnetic_order": "none"}, "notes_on_the_results": {"notes": ["By Löwdin's projections, Cu1's d orbitals hold 9.79 electrons, and dxy + dx²−y² − (dxz + dyz)/2 − dz² is +0.03, with z along the axis of Vzz; Cu2's d orbitals hold 9.66 electrons, and dxy + dx²−y² − (dxz + dyz)/2 − dz² is −0.09, with z along the axis of Vzz; Cu3's d orbitals hold 9.66 electrons, and dxy + dx²−y² − (dxz + dyz)/2 − dz² is −0.12, with z along the axis of Vzz. These counts move charge from anions to cations, so they compare only between sites with like neighbours, and to about 0.03 electron. A positive imbalance makes Vzz more positive, but uneven p orbitals, which aren't counted, often outweigh it.", "The remaining notes are on the crystal's structure and ground state.", "The crystal's relaxation moved far from the starting structure."]}, "run_times": {"this_property": ["r²SCAN single point with electric field gradients (10 atoms, 7×7×7 k-mesh): 23 s on 4 vCPUs (AMD EPYC).", "r²SCAN single point (10 atoms, 7×7×7 k-mesh): 25 s on 4 vCPUs (AMD EPYC).", "Together these used 3.2 vCPU-minutes."]}}